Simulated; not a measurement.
{"material": "amorphous SiO₂/largely crystalline HfO₂ with an oxide layer of 75% B and 25% La", "family": "dipole layers between amorphous silica and largely crystalline hafnia", "design": {"dopant": "B", "codopant": "La", "share": 25}, "added_cations_1e14_per_cm2": {"B": 5.44, "La": 1.81}, "method": "Learned potentials made this structure. NEP89 quenched the two films, and PET-MAD relaxed them, and then, with every mass set to 25 u, melted the middle of the stack at 5000 K, held it at 3200 K for 4.5 ps, cooled it to 1400 K in 9 ps and then to 100 K, and relaxed it. r²SCAN at 500 eV (PAW, Γ point, dipole correction) then relaxed it for up to 12 steps, towards 0.12 eV/Å. Atoms tagged 0 stayed where the potentials put them, and those tagged 2 moved as one body. The undoped stacks' and crystalline oxides' values were calculated beforehand in the DFT code, with the same PAW files. A threshold shift is the vacuum step of a blank, which is the same stack with a layer of HfO₂, less this stack's.", "check_against_measurements": "This method missed its check: for six elements, differences between mean shifts were 0.32 V off, where 0.25 was allowed and predicting no change gives 0.44. That supports a large change's direction, and not its size. The other quantities are unchecked.", "limits": "There is no silicon channel, gate metal or fixed charge, and the layer was put at the interface by hand. The potentials have no explicit long-range electrostatics. PET-MAD's energies favour large dipoles more than r²SCAN's do, so it probably exaggerates differences between layers. The slab's free faces can set its gap. The melt's height is fixed by an assumed volume for each oxide, which the added thickness mostly repeats.", "note": "This is one small glass. Its step scatters from glass to glass by 0.6 to 1.2 V, depending on the layer, so only the mean of many is a prediction. A state's shares are as the DFT code divides it among the atoms, and another division would give other shares.", "zero_of_the_shifts": "The blank only adds HfO₂ to HfO₂, which should shift nothing, yet its vacuum step lies 0.26 ± 0.05 V from that of the stack with no layer, for an unknown cause. So the zero of these shifts is unsure by about that much, and those from the blank were mostly more negative than the measured ones.", "threshold_shift_of_all_cells_V": {"mean": -0.348, "standard_error": 0.078, "cells": 126, "mean_from_the_stack_with_no_layer": -0.085}, "r2SCAN": {"vacuum_step_hafnia_less_silica_eV": -1.289, "slab_gap_eV": 4.092, "highest_filled_state_shares": {"Si": 0.01, "O": 0.92, "Hf": 0.01, "La": 0.04, "B": 0.03}, "lowest_empty_state_shares": {"Si": 0.0, "O": 0.44, "Hf": 0.56, "La": 0.0, "B": 0.0}, "threshold_shift_V": -0.251, "largest_force_left_eV_per_angstrom": 0.073, "dopants": {"B": {"effective_coordination_number": 2.9, "oxygen_bond_angstrom": 1.37, "share_of_its_oxygens_on_Si": 0.25, "share_of_its_oxygens_on_Hf": 0.56}, "La": {"effective_coordination_number": 5.55, "oxygen_bond_angstrom": 2.417, "share_of_its_oxygens_on_Si": 0.33, "share_of_its_oxygens_on_Hf": 0.5}}, "Si_O_Si_bridges": 45, "oxygens_on_one_Si": 6, "O_O_bonds": 0}, "structure_from_the_learned_potentials": {"cell_angstrom": [10.5, 10.5, 29.0], "elements": "Si O Si O O O O Si Si Si O Si Si O O O O O Si O O O Si Si O O Si O O Si Si O Si O O O O O Si O O Si O O O O O Si Si O O O O Si Si O O O O O O Si Si O O O O Si O Si O O O Hf Hf O Hf Hf O Hf Hf O O O O O O O O O Hf Hf Hf O O O O O O O Hf Hf Hf Hf O O O O Hf O O O Hf O O Hf O O O O O Hf O O O O O Hf O O O O Hf O Hf Hf Hf Hf O O O O O Hf La O O B O O O O B O La O B B O B O B O O", "tags": "11111001000011011001110101010110000100111000010100101100000111001011101122211121121121111122211112121112121211111212221211212212111211111211122111111111111111111111", "positions_angstrom": [[6.321, 6.847, 9.56], [7.656, 9.952, 11.832], [1.764, 4.333, 10.474], [10.007, 9.616, 12.399], [7.073, 0.365, 9.517], [4.228, 0.771, 5.948], [3.615, 0.023, 8.303], [10.304, 6.571, 10.118], [8.544, 1.323, 6.064], [1.654, 8.799, 6.568], [7.317, 7.693, 6.046], [6.32, 3.353, 6.1], [7.728, 5.751, 11.813], [7.308, 3.089, 9.991], [10.498, 6.438, 8.49], [6.407, 5.91, 10.893], [7.917, 4.192, 12.277], [3.289, 8.769, 6.399], [4.272, 9.977, 6.918], [6.728, 8.331, 10.006], [1.035, 0.982, 12.615], [7.645, 8.396, 15.228], [1.027, 1.058, 5.78], [5.924, 3.058, 9.112], [3.034, 5.487, 7.965], [4.855, 2.118, 9.867], [7.544, 6.204, 6.688], [8.844, 6.238, 10.749], [8.376, 9.32, 7.928], [4.93, 1.381, 11.308], [7.545, 2.773, 11.578], [3.107, 3.1, 7.074], [0.102, 6.146, 6.91], [7.594, 2.522, 5.516], [7.888, 10.376, 5.648], [8.82, 1.782, 11.94], [9.104, 5.886, 6.381], [1.35, 9.315, 8.11], [1.989, 1.505, 11.487], [9.594, 0.164, 10.036], [0.717, 5.466, 10.847], [2.081, 4.222, 7.61], [1.308, 1.248, 7.385], [0.946, 4.78, 6.602], [2.177, 1.953, 5.001], [1.594, 3.125, 11.51], [8.712, 1.345, 7.709], [6.587, 9.78, 10.636], [7.343, 9.203, 6.648], [6.665, 4.953, 6.108], [4.074, 2.545, 16.71], [1.139, 9.95, 5.521], [5.15, 10.274, 11.14], [4.038, 5.506, 9.213], [8.544, 0.18, 8.832], [5.803, 9.532, 7.04], [6.145, 2.661, 7.579], [0.892, 7.412, 6.26], [7.179, 6.339, 8.267], [6.171, 2.08, 12.122], [1.441, 3.718, 9.006], [9.097, 0.186, 11.601], [2.012, 0.276, 8.496], [4.918, 3.121, 5.263], [3.241, 5.003, 10.528], [10.025, 1.533, 5.419], [1.854, 0.851, 9.999], [6.826, 7.228, 14.46], [5.271, 4.512, 8.977], [3.613, 2.255, 5.774], [4.725, 6.958, 9.254], [7.578, 6.665, 13.143], [2.078, 9.558, 22.15], [9.084, 7.886, 23.28], [0.344, 5.45, 21.672], [2.282, 2.505, 19.04], [8.981, 2.522, 21.042], [8.985, 1.508, 16.57], [9.093, 4.46, 22.177], [3.784, 4.01, 18.534], [5.607, 7.39, 19.437], [7.334, 6.642, 23.408], [0.45, 1.336, 17.442], [7.307, 1.155, 20.927], [5.582, 1.494, 22.854], [2.035, 4.508, 17.516], [9.607, 0.98, 14.84], [4.869, 5.145, 17.14], [2.249, 7.287, 17.827], [5.365, 2.633, 18.972], [3.825, 0.159, 22.687], [7.326, 0.158, 22.699], [5.581, 7.895, 23.273], [4.079, 5.786, 19.632], [3.838, 0.953, 20.768], [1.674, 9.312, 15.707], [3.829, 3.546, 20.708], [3.836, 9.081, 23.99], [9.237, 1.973, 19.022], [9.084, 1.49, 22.87], [10.402, 0.104, 18.934], [0.41, 3.3, 18.253], [3.734, 0.025, 18.971], [3.844, 5.453, 21.67], [7.2, 6.044, 19.731], [2.083, 1.494, 22.852], [9.065, 10.0, 17.41], [2.073, 6.988, 21.473], [8.468, 4.942, 16.598], [5.545, 10.462, 18.051], [8.41, 6.958, 17.291], [9.944, 3.383, 16.413], [2.06, 2.593, 21.109], [5.594, 4.467, 22.167], [10.268, 8.575, 19.353], [0.323, 0.156, 22.697], [5.575, 6.987, 21.468], [3.834, 6.64, 23.411], [5.644, 7.414, 17.288], [0.33, 9.076, 23.998], [1.823, 9.94, 19.02], [7.208, 9.134, 17.175], [7.324, 9.079, 23.999], [5.396, 7.827, 14.017], [2.093, 4.464, 22.169], [0.334, 6.636, 23.417], [7.355, 3.614, 20.644], [7.349, 5.451, 21.67], [0.334, 3.55, 20.496], [7.399, 3.141, 16.743], [0.241, 7.558, 13.089], [5.583, 9.559, 22.138], [5.9, 1.856, 17.207], [7.241, 8.536, 19.115], [2.15, 6.142, 16.258], [9.034, 6.883, 19.181], [5.707, 2.584, 21.09], [2.08, 7.89, 23.279], [7.129, 0.562, 16.269], [0.458, 6.209, 19.797], [0.346, 0.966, 20.824], [9.087, 6.983, 21.472], [9.078, 9.554, 22.153], [1.728, 7.886, 19.558], [0.461, 2.743, 14.017], [0.151, 8.046, 10.694], [4.03, 9.28, 15.265], [5.598, 6.171, 16.668], [9.281, 5.265, 14.773], [3.177, 0.394, 16.739], [2.258, 2.056, 15.222], [3.97, 8.666, 19.612], [2.883, 9.771, 15.866], [3.523, 1.521, 12.031], [10.13, 9.033, 14.833], [0.295, 6.8, 15.787], [4.276, 8.008, 14.796], [0.057, 5.72, 14.925], [3.566, 6.922, 15.152], [3.078, 1.709, 16.168], [6.52, 5.966, 15.577], [0.004, 8.328, 12.048], [9.432, 4.871, 18.363], [1.192, 5.007, 14.651]]}, "structure_after_r2SCAN": {"cell_angstrom": [10.5, 10.5, 29.0], "elements": "Si O Si O O O O Si Si Si O Si Si O O O O O Si O O O Si Si O O Si O O Si Si O Si O O O O O Si O O Si O O O O O Si Si O O O O Si Si O O O O O O Si Si O O O O Si O Si O O O Hf Hf O Hf Hf O Hf Hf O O O O O O O O O Hf Hf Hf O O O O O O O Hf Hf Hf Hf O O O O Hf O O O Hf O O Hf O O O O O Hf O O O O O Hf O O O O Hf O Hf Hf Hf Hf O O O O O Hf La O O B O O O O B O La O B B O B O B O O", "tags": "11111001000011011001110101010110000100111000010100101100000111001011101122211121121121111122211112121112121211111212221211212212111211111211122111111111111111111111", "positions_angstrom": [[6.332, 6.837, 9.571], [7.679, 9.941, 11.826], [1.778, 4.317, 10.476], [10.002, 9.539, 12.409], [7.076, 0.355, 9.516], [4.228, 0.771, 5.948], [3.615, 0.023, 8.303], [10.319, 6.541, 10.109], [8.544, 1.323, 6.064], [1.654, 8.799, 6.568], [7.317, 7.693, 6.046], [6.32, 3.353, 6.1], [7.768, 5.701, 11.782], [7.31, 3.056, 9.986], [10.498, 6.438, 8.49], [6.422, 5.905, 10.911], [7.924, 4.147, 12.258], [3.289, 8.769, 6.399], [4.272, 9.977, 6.918], [6.752, 8.316, 10.012], [1.007, 0.926, 12.542], [7.783, 8.246, 15.244], [1.027, 1.058, 5.78], [5.922, 3.044, 9.116], [3.034, 5.487, 7.965], [4.854, 2.103, 9.873], [7.544, 6.204, 6.688], [8.853, 6.171, 10.685], [8.376, 9.32, 7.928], [4.934, 1.354, 11.309], [7.556, 2.727, 11.569], [3.107, 3.1, 7.074], [0.102, 6.146, 6.91], [7.594, 2.522, 5.516], [7.888, 10.376, 5.648], [8.833, 1.749, 11.937], [9.104, 5.886, 6.381], [1.35, 9.315, 8.11], [1.999, 1.485, 11.467], [9.601, 0.146, 10.034], [0.729, 5.444, 10.851], [2.081, 4.222, 7.61], [1.308, 1.248, 7.385], [0.946, 4.78, 6.602], [2.177, 1.953, 5.001], [1.619, 3.103, 11.511], [8.712, 1.345, 7.709], [6.607, 9.765, 10.639], [7.343, 9.203, 6.648], [6.665, 4.953, 6.108], [4.216, 2.436, 16.616], [1.139, 9.95, 5.521], [5.167, 10.252, 11.141], [4.046, 5.498, 9.211], [8.544, 0.18, 8.832], [5.803, 9.532, 7.04], [6.145, 2.661, 7.579], [0.892, 7.412, 6.26], [7.179, 6.339, 8.267], [6.175, 2.054, 12.124], [1.451, 3.713, 9.006], [9.137, 0.149, 11.612], [2.012, 0.276, 8.496], [4.918, 3.121, 5.263], [3.253, 4.985, 10.525], [10.025, 1.533, 5.419], [1.857, 0.854, 9.983], [6.969, 7.099, 14.449], [5.28, 4.504, 8.986], [3.613, 2.255, 5.774], [4.736, 6.946, 9.267], [7.737, 6.597, 13.125], [2.249, 9.309, 22.097], [9.255, 7.637, 23.227], [0.516, 5.201, 21.619], [2.464, 2.278, 18.987], [9.146, 2.276, 20.988], [9.103, 1.339, 16.585], [9.265, 4.211, 22.125], [3.951, 3.805, 18.481], [5.771, 7.183, 19.406], [7.506, 6.392, 23.355], [0.614, 1.16, 17.416], [7.477, 0.901, 20.876], [5.753, 1.245, 22.802], [2.198, 4.329, 17.497], [9.717, 0.858, 14.845], [5.042, 4.965, 17.111], [2.417, 7.105, 17.781], [5.496, 2.352, 18.908], [3.996, -0.09, 22.634], [7.497, -0.091, 22.646], [5.753, 7.646, 23.221], [4.232, 5.574, 19.591], [4.005, 0.728, 20.729], [1.824, 9.215, 15.678], [4.003, 3.314, 20.652], [4.008, 8.832, 23.937], [9.396, 1.755, 18.98], [9.256, 1.241, 22.818], [10.588, -0.116, 18.877], [0.588, 3.109, 18.216], [3.899, -0.174, 18.922], [4.016, 5.204, 21.618], [7.361, 5.821, 19.69], [2.255, 1.245, 22.8], [9.22, 9.813, 17.376], [2.244, 6.738, 21.421], [8.593, 4.754, 16.6], [5.698, 10.23, 17.992], [8.541, 6.748, 17.286], [10.069, 3.205, 16.393], [2.237, 2.349, 21.06], [5.766, 4.218, 22.114], [10.451, 8.359, 19.304], [0.495, -0.093, 22.644], [5.746, 6.738, 21.415], [4.005, 6.39, 23.358], [5.795, 7.24, 17.261], [0.501, 8.827, 23.946], [2.003, 9.725, 18.945], [7.345, 8.964, 17.179], [7.495, 8.83, 23.946], [5.551, 7.702, 13.984], [2.265, 4.215, 22.116], [0.506, 6.386, 23.364], [7.517, 3.361, 20.586], [7.521, 5.202, 21.617], [0.51, 3.313, 20.443], [7.516, 2.948, 16.759], [0.325, 7.491, 13.062], [5.755, 9.31, 22.085], [6.012, 1.653, 17.111], [7.389, 8.341, 19.117], [2.328, 5.964, 16.214], [9.21, 6.666, 19.149], [5.87, 2.334, 21.038], [2.252, 7.641, 23.226], [7.277, 0.372, 16.231], [0.642, 5.984, 19.753], [0.515, 0.721, 20.774], [9.258, 6.734, 21.419], [9.249, 9.305, 22.1], [1.914, 7.674, 19.52], [0.537, 2.648, 14.03], [0.153, 8.014, 10.682], [4.18, 9.158, 15.21], [5.754, 6.005, 16.628], [9.425, 5.15, 14.796], [3.353, 0.281, 16.678], [2.372, 1.922, 15.17], [4.137, 8.475, 19.599], [3.042, 9.655, 15.814], [3.523, 1.487, 12.029], [10.262, 8.918, 14.842], [0.475, 6.681, 15.794], [4.434, 7.882, 14.765], [0.201, 5.614, 14.936], [3.741, 6.793, 15.146], [3.214, 1.589, 16.101], [6.656, 5.815, 15.53], [0.039, 8.276, 12.04], [9.582, 4.66, 18.344], [1.328, 4.898, 14.618]]}, "run_times": ["melt and quench of 2 cells with the learned potential PET-MAD, 64 runs (164 atoms): 2,804 to 8,060 s each on 4 vCPUs (AMD EPYC, Intel Xeon).", "r²SCAN relaxation, 128 runs (164 atoms): 140 to 1,223 s each on 16 vCPUs (AMD EPYC, Intel Xeon).", "HSE06 single point, 4 runs (164 atoms): 433 to 554 s each on 16 vCPUs (AMD EPYC)."]}